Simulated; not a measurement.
{"material": "bilayer ZnSeO₃(H₂O)", "family": "bilayers of layered halides, oxides and other crystals", "design": {"layer": "ZnSeO3(H2O)"}, "joint": "bilayer ZnSeO₃(H₂O)", "method": "Two layers in vacuum, at 0 K, with their atoms and lattice relaxed in r²SCAN+rVV10 (PAW, 500 eV, and 700 eV for the lattice). They are also pressed up to 1.2 Å closer and relaxed again, and the lower minimum is kept. Stiffnesses are those between the layers' centres of mass, with each plane of atoms free to move as a whole, and that for shear is the mean of two directions. The parted layers keep the joint's lattice. Where a crystal has two unlike gaps that alternate, only one is calculated. Band gaps are found on a k-mesh, where any spin–orbit shift is r²SCAN's, and any shift to HSE06 is interpolated from a mesh that may be coarser. Energies and forces have no spin–orbit coupling or dipole correction. No other stacking, magnetic order or charge-density wave is sought.", "check_against_measurements": {"summary": "The gap was compared with those of 43 bulk crystals (Crystallography Open Database), 36 of them with halogens outermost. On the 40 that gave a value it was 0.02 Å too wide on average, and 0.11 Å off in a change between two of them, against 1.0 Å for predicting none. Only three had gaps under 2 Å, which came out about 0.16 Å too narrow, and without them the error is 0.09 Å against 0.46. All but one had at most 8 atoms in a layer's cell, as only half of the list does. The comparison leaves out hydroxides, which are unchecked, and five layers with pnictogens outermost that had been compared earlier, one of which was 1.1 Å wider than its bulk crystal. The stiffnesses were compared with 13 crystals' each, nearly all from a bulk crystal's elastic constants or vibrations, which needn't be a bilayer's. A change in the shear stiffness was off by a factor of 2.3, against 2.7 for predicting none, and one in the normal stiffness by a factor of 2.6, which is no better than predicting none. Without that same pnictogen the factors are 1.5 and 1.9. The work of separation is unchecked.", "properties": {"gap between the layers": {"bar": "met", "least_change_taken_as_resolved": "0.35 Å"}}, "failed": {"normal stiffness": "an error in a change of 0.96 in the logarithm, against a bar of 0.25 and 0.88 for predicting no change"}}, "start": "The layers began as they lie in a library's structure of the crystal, in space group 14, which a learned potential had relaxed. Their gap began at 2.96 Å. Once relaxed, they were pressed 1.2 Å closer and relaxed again, which led to the same energy, within 0.002 J/m².", "spins": "The calculation has no spin polarisation.", "k_mesh": [15, 10], "values": {"normal_stiffness_GPa_per_nm": 57.5, "breathing_mode_per_cm": 35.9, "breathing_mode_share_of_rigid_motion": 0.89, "shear_stiffness_GPa_per_nm": 30.8, "shear_modes_per_cm": [21.7, 28.3], "gap_between_outermost_nuclei_angstrom": 2.533, "nearest_atoms": "Se–H", "nearest_distance_angstrom": 3.05, "work_of_separation_J_per_m2": 0.25, "rigid_pull_angstrom_and_J_per_m2": [[-0.3605, 0.0625], [-0.1805, 0.0126], [-0.0005, 0.0], [0.1795, 0.0083], [0.3595, 0.0275], [0.5395, 0.0512], [0.7195, 0.0758], [0.8995, 0.0992], [1.0795, 0.1205]], "one_layer_as_it_lies_in_the_joint": {"method": "HSE06 plus r²SCAN's spin–orbit shift", "band_gap_eV": 6.19}, "bilayer": {"method": "HSE06 plus r²SCAN's spin–orbit shift", "band_gap_eV": 6.06}}, "structure_before_relaxing": {"lattice_angstrom": [[4.8586, 0.0, 0.0], [-4.5485, 5.7675, 0.0], [0.0, 0.0, 25.92]], "symbols": ["Zn", "O", "O", "O", "O", "O", "Se", "O", "Se", "Zn", "H", "H", "O", "O", "H", "H", "Zn", "O", "O", "O", "Se", "O", "O", "O", "H", "H", "Se", "Zn", "O", "O", "H", "H"], "positions_angstrom": [[-1.293, 3.617, 9.248], [-0.137, 3.642, 11.072], [-0.33, 1.933, 8.554], [-0.109, 5.112, 8.449], [-2.748, 3.579, 7.678], [-2.604, 4.817, 10.463], [1.51, 3.579, 11.481], [2.166, 2.228, 10.567], [3.784, 0.695, 7.536], [0.981, 0.734, 9.769], [1.363, 4.203, 7.88], [1.721, 2.672, 7.691], [2.137, 0.758, 7.945], [-0.473, 0.696, 11.339], [-0.553, 5.556, 11.326], [3.637, 1.319, 11.137], [-0.671, 5.034, 16.151], [0.784, 5.072, 14.581], [2.914, 0.951, 15.457], [0.419, 0.655, 17.471], [-3.474, 5.072, 18.384], [-1.827, 5.01, 17.975], [0.64, 3.834, 17.366], [-1.855, 3.539, 15.353], [-3.327, 4.449, 14.783], [0.864, 0.211, 14.594], [-1.2, 2.188, 14.439], [1.603, 2.15, 16.672], [0.447, 2.126, 14.848], [3.058, 2.188, 18.242], [-1.053, 1.565, 18.04], [-1.411, 3.095, 18.229]], "layer": [0, 0, 0, 0, 0, 0, 0, 0, 0, 0, 0, 0, 0, 0, 0, 0, 1, 1, 1, 1, 1, 1, 1, 1, 1, 1, 1, 1, 1, 1, 1, 1]}, "structure": {"lattice_angstrom": [[4.7379, -0.0514, 0.0], [-4.4964, 5.7046, 0.0], [0.0, 0.0, 25.92]], "symbols": ["Zn", "O", "O", "O", "O", "O", "Se", "O", "Se", "Zn", "H", "H", "O", "O", "H", "H", "Zn", "O", "O", "O", "Se", "O", "O", "O", "H", "H", "Se", "Zn", "O", "O", "H", "H"], "positions_angstrom": [[-1.339, 3.521, 9.505], [-0.216, 3.52, 11.294], [-0.376, 1.891, 8.79], [-0.203, 5.009, 8.725], [-2.738, 3.501, 7.94], [-2.625, 4.74, 10.696], [1.409, 3.458, 11.694], [2.039, 2.151, 10.747], [3.644, 0.612, 7.8], [0.903, 0.659, 9.984], [1.305, 4.123, 8.091], [1.539, 2.592, 7.986], [2.028, 0.657, 8.215], [-0.507, 0.652, 11.538], [-0.647, 5.407, 11.556], [3.486, 1.204, 11.324], [-0.662, 4.995, 15.937], [0.749, 5.001, 14.382], [2.866, 0.913, 15.224], [0.445, 0.644, 17.195], [-3.403, 5.041, 18.121], [-1.787, 4.996, 17.706], [0.617, 3.762, 17.13], [-1.798, 3.503, 15.174], [-3.244, 4.449, 14.597], [0.889, 0.247, 14.365], [-1.168, 2.195, 14.227], [1.581, 2.132, 16.415], [0.458, 2.133, 14.627], [2.98, 2.152, 17.98], [-1.063, 1.531, 17.83], [-1.298, 3.061, 17.935]], "layer": [0, 0, 0, 0, 0, 0, 0, 0, 0, 0, 0, 0, 0, 0, 0, 0, 1, 1, 1, 1, 1, 1, 1, 1, 1, 1, 1, 1, 1, 1, 1, 1]}, "run_times": ["r²SCAN+rVV10 relaxation of the lattice in the DFT code, 2 runs (32 atoms): 1,335 to 1,894 s each on 16 vCPUs (AMD EPYC).", "r²SCAN+rVV10 relaxation, 3 runs (16 to 32 atoms): 99 to 537 s each on 16 vCPUs (AMD EPYC).", "r²SCAN+rVV10 single points, 22 runs (32 atoms): 307 to 1,249 s each on 16 vCPUs (AMD EPYC, Intel Xeon).", "r²SCAN+rVV10 band edges, 4 runs (16 to 32 atoms): 17 to 60 s each on 16 vCPUs (AMD EPYC, Intel Xeon).", "r²SCAN spin–orbit band edges, 2 runs (16 to 32 atoms): 106 to 419 s each on 60 vCPUs (AMD EPYC).", "HSE06 band edges, 2 runs (16 to 32 atoms): 452 to 1,088 s each on 16 vCPUs (AMD EPYC)."]}